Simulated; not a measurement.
{"formula": "NaBa3Ir2O9", "space_group": "P6_3/mmc", "property": "band gap and magnetic moments under pressure", "method": {"name": "r²SCAN, from cells of slightly less and more volume with the shape and atoms relaxed, at 0 K", "program": "dft", "known_error": "In our tests of r²SCAN on nine mostly stiff crystals without moments, the gap's dE/d ln V was on average 1.0 eV from the measured one and its dE/dP 7 meV per GPa, though a soft crystal's error per GPa can be many times that, and those tests say nothing of a magnet's slopes."}, "notes": ["The remaining notes are on the crystal's structure and ground state.", "The ground state's two gaps alone don't show whether spin–orbit coupling has inverted the bands.", "With spin–orbit coupling a gap in r²SCAN is usually too narrow, unless the bands are inverted, so it needn't be nearer the real one than the gap without.", "The magnetic orders were compared without spin–orbit coupling, which is strong on Ir, and can change which is lowest.", "r²SCAN can choose the wrong magnetic order, or give one to a crystal that really has none."], "caution": "Some of these results are doubtful; see the notes after them.", "values": {"gap_slope_with_pressure_meV_per_GPa": 6.7, "gap_slope_with_log_volume_eV": -0.61, "least_direct_gap_slope_with_log_volume_eV": -0.9, "log_moment_slope_with_log_volume": 0.19, "hydrostatic_bulk_modulus_GPa": 91.1}, "structure": {"cell": {"a": 5.9, "c": 14.389}, "sites": [["Na", "2a", 0, 0, 0], ["Ba", "2b", 0, 0, 0.25], ["Ba", "4f", "1/3", "2/3", 0.0888], ["Ir", "4f", "1/3", "2/3", 0.6594], ["O", "6h", 0.5111, 0.0222, 0.25], ["O", "12k", 0.1784, 0.3568, 0.5894]], "relaxed_in": "r²SCAN", "starting_structure": "a measured one from the Crystallography Open Database"}, "ground_state": {"method": "r²SCAN", "program": "dft", "energy_above_hull_meV_per_atom": 0, "band_gap_eV": 0.33, "band_gap_with_spin_orbit_eV": 0.2, "magnetic_order": "antiferromagnetic", "kind_of_order_is_decided_in_this_method": false}, "notes_on_the_results": {"notes": ["With 1% less and more volume (steps of 0.01 in ln V), and the shape and atoms relaxed, in the same magnetic order, the pressure changes by +0.93 and −0.89 GPa, which is a bulk modulus of 91.1 GPa. Each 1% of volume changes a by 0.34% and c by 0.32%.", "The r²SCAN gap changes by +6 meV when squeezed and by −6 meV when stretched, so dE/d ln V is −0.61 eV and dE/dP is 6.7 meV per GPa.", "The least direct gap changes by +9 meV when squeezed and by −9 meV when stretched, so its dE/d ln V is −0.90 eV and its dE/dP is 9.9 meV per GPa.", "The integral of the spin density's size, which is 0.33 μB per atom, changes by −0.19% when squeezed and by +0.18% when stretched, so d ln m/d ln V is 0.19.", "A slope of under 1 eV in the volume is within the method's error, so even its sign is unsure.", "Spin–orbit coupling may invert the bands, and these values, which leave it out, could then be far off.", "The remaining notes are on the crystal's structure and ground state.", "The magnetic order is undecided, since the states that were compared may fill their orbitals differently.", "Against the structure on which the magnetic orders were first compared, the lowest one's relaxation shifts atoms by up to 0.06 Å.", "Without a U, the gap in r²SCAN of a compound with moments on an open d shell can be several times too narrow."]}, "run_times": {"this_property": ["r²SCAN relaxation in a fixed cell, 5 runs (30 atoms, 147 k-points, spin-polarised): from 29 s (1 step) to 79 s (6 steps) on 16 vCPUs (AMD EPYC), summing to 4.2 min.", "r²SCAN single point with band energies, 3 runs (30 atoms, 147 k-points, bands at 24 k-points, spin-polarised): 38 to 42 s each on 16 vCPUs (AMD EPYC), summing to 2.0 min.", "Together these used 99 vCPU-minutes."]}}